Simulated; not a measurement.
{"formula": "SrMg4", "space_group": "I4/m", "property": "electric field gradients and quadrupole couplings", "method": {"name": "r²SCAN", "program": "dft", "known_error": "In our tests on 74 crystals, 83 quadrupole couplings of various elements lay typically 10% from the measured ones, and within 25% four times in five, though small ones can be far off."}, "notes": ["The gradients are for atoms at rest. Vzz is the tensor's principal value of largest size. A coupling is the size of eQVzz/h, for the isotope's tabulated quadrupole moment Q (Stone, IAEA, INDC(NDS)-0833, 2021)."], "caution": "Some of these results are doubtful; see the notes after them.", "structure": {"cell": {"a": 7.23, "c": 5.368}, "sites": [["Sr", "2a", 0, 0, 0], ["Mg", "8h", 0.1971, 0.4697, 0]], "relaxed_in": "r²SCAN", "starting_structure": "a calculated one from the Alexandria database"}, "values": {"sites": {"Sr": {"Vzz_1e21_V_per_m2": -1.45, "asymmetry": 0.0, "isotope": "87Sr", "quadrupole_coupling_size_MHz": 10.7, "highest_NQR_line_MHz": 1.78}, "Mg": {"Vzz_1e21_V_per_m2": -0.37, "asymmetry": 0.66, "Vzz_axis": "at right angles to c (towards a neighbouring Mg)", "isotope": "25Mg", "quadrupole_coupling_size_MHz": 1.8, "highest_NQR_line_MHz": 0.504}}}, "ground_state": {"method": "r²SCAN", "program": "dft", "energy_above_hull_meV_per_atom": 85, "magnetic_order": "none"}, "notes_on_the_results": {"notes": ["At Sr, a coarser mesh of k-points may change the gradient by up to a quarter, or by 0.04 × 10²¹ V/m² where it is small.", "The remaining notes are on the crystal's structure and ground state.", "Another structure of this formula, in space group P6_3/mmc, lies 33 meV per atom below the crystal."]}, "run_times": {"this_property": ["r²SCAN single point with electric field gradients (5 atoms, 2,916 k-points): 9 s on 16 vCPUs (AMD EPYC).", "r²SCAN single point with electric field gradients (5 atoms, 1,372 k-points): 13 s on 4 vCPUs (AMD EPYC).", "Together these used 3.3 vCPU-minutes."]}}